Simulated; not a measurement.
{"series": "SiH3OH*, on the clean faces of conductors", "what_changes": "the face", "about": "These values are gathered from the members' own records, and the series may have further members that aren't given here. A pair of members is compared in the methods that have both. The methods disagree on it if two put it in opposite orders, each by more than any stated margin, and it's otherwise too close to tell if one is within that margin. Signs are counted likewise. A percentage is null where the mean size is within the margin. Agreement between methods doesn't show that they're right.", "quantities": [{"quantity": "the energy of SiH3OH(g) → SiH3OH*, in eV", "methods_and_checks": ["Plane-wave PAW DFT. rev-vdW-DF2 made the structures and vibrations, from starts that learned potentials proposed, and r²SCAN+rVV10, optB88-vdW and RPBE are single points on those structures. optB88-vdW is close kin to rev-vdW-DF2, so their agreement shows little, and RPBE has no dispersion, so it binds large fragments too weakly. A star marks what is adsorbed. Each fragment is alone in its cell on a clean face, where a film that grows is crowded and rough. Energies are electronic, with no zero-point energy unless they say so. Against 9 binding energies of H, O and small molecules on Ru, Rh and Ir, derived from measurements, the mean absolute error was 0.33 eV (29% of the mean size) in rev-vdW-DF2, 0.49 (43%) in r²SCAN+rVV10, 0.33 (29%) in optB88-vdW and 0.29 (25%) in RPBE. In rev-vdW-DF2, all of them were too strong. RPBE's error is mostly that of NH₃ and two alkanes, which it binds too weakly or not at all. In rev-vdW-DF2, 7 differences between them of over 0.2 eV (0.61 on average) were 25% off, and 100% had the right sign. So rev-vdW-DF2 missed our pass mark (0.2 eV and 25%, with differences under 50% off and 85% right in sign). Trends between faces are barely tested. No measured case had a halogen, a precursor or a large ligand, or was on Mo or a compound."], "members": [{"member": "CsCl-type RuSi(110)", "rev-vdW-DF2": -1.76, "r²SCAN+rVV10": -1.99, "optB88-vdW": -1.56, "RPBE": -1.06}, {"member": "Mo(110)", "note": "In DFT 1 of its 3 starts didn't stay whole, and the lowest of those became SiH2OH* + H*, so this minimum may be a high and short-lived one, whose energy is no guide to how strongly the face binds it.", "rev-vdW-DF2": -2.58, "r²SCAN+rVV10": -2.93, "optB88-vdW": -2.4, "RPBE": -1.91}, {"member": "Mo(111)", "rev-vdW-DF2": -1.82, "r²SCAN+rVV10": -2.08, "optB88-vdW": -1.75, "RPBE": -1.09}, {"member": "Mo(321)", "note": "In DFT 4 of its 5 starts didn't stay whole, and the lowest of those became SiH2OH* + H*, so this minimum may be a high and short-lived one, whose energy is no guide to how strongly the face binds it.", "rev-vdW-DF2": -2.4, "r²SCAN+rVV10": -2.74, "optB88-vdW": -2.25, "RPBE": -1.67}, {"member": "Mo₃Si(110)", "rev-vdW-DF2": -1.57, "r²SCAN+rVV10": -1.72, "optB88-vdW": -1.44, "RPBE": -0.96}, {"member": "Mo₅Si₃(110)", "rev-vdW-DF2": -1.36, "r²SCAN+rVV10": -1.52, "optB88-vdW": -1.24, "RPBE": -0.68}, {"member": "W(110)", "note": "In DFT 1 of its 4 starts didn't stay whole, and the lowest of those became SiH2OH* + H*, so this minimum may be a high and short-lived one, whose energy is no guide to how strongly the face binds it.", "rev-vdW-DF2": -2.83, "r²SCAN+rVV10": -3.33, "optB88-vdW": -2.6, "RPBE": -2.19}, {"member": "tetragonal WSi₂(112)", "rev-vdW-DF2": -0.6, "r²SCAN+rVV10": -0.72, "optB88-vdW": -0.61, "RPBE": 0.0}], "agreement": {"margin": 0.05, "all methods but RPBE": {"on_each_member's_sign": {"agree": 8, "disagree": 0}, "on_each_pair's_order": {"agree": 28, "disagree": 0}}, "all methods": {"on_each_member's_sign": {"agree": 7, "disagree": 0, "too_close_to_tell": 1}, "on_each_pair's_order": {"agree": 27, "disagree": 0, "too_close_to_tell": 1}}, "r²SCAN+rVV10 against rev-vdW-DF2": {"on_each_member's_sign": {"agree": 8, "disagree": 0}, "on_each_pair's_order": {"agree": 28, "disagree": 0}, "mean_difference": -0.264, "mean_absolute_difference_as_percent_of_the_mean_size": 14.1, "mean_absolute_difference_in_changes_between_members_as_percent_of_their_mean_size": 17.4}, "optB88-vdW against rev-vdW-DF2": {"on_each_member's_sign": {"agree": 8, "disagree": 0}, "on_each_pair's_order": {"agree": 28, "disagree": 0}, "mean_difference": 0.134, "mean_absolute_difference_as_percent_of_the_mean_size": 7.3, "mean_absolute_difference_in_changes_between_members_as_percent_of_their_mean_size": 10.4}, "RPBE against rev-vdW-DF2": {"on_each_member's_sign": {"agree": 7, "disagree": 0, "too_close_to_tell": 1}, "on_each_pair's_order": {"agree": 27, "disagree": 0, "too_close_to_tell": 1}, "mean_difference": 0.67, "mean_absolute_difference_as_percent_of_the_mean_size": 35.9, "mean_absolute_difference_in_changes_between_members_as_percent_of_their_mean_size": 7.0}}}]}